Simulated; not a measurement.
{"formula": "KLaP4O12", "space_group": "P2_1", "property": "phonon spectrum", "method": {"name": "harmonic phonons by finite displacements in r²SCAN", "program": "The DFT code for the forces and phonopy 4.13 for the interpolation, with our own scripts for the force constants and sums", "known_error": "In our tests of r²SCAN on insulators without moments, the highest optical frequency at Γ, without any longitudinal shift, was typically 1.3% from the measured one (91 crystals) and the entropy at 298 K 1.2% (62), with nine in ten within about 6 and 4%, but one soft polar mode was 30% too low."}, "notes": ["The force constants are from frozen waves at 8 distinct wavevectors, on a superlattice that is at least 14 Å across.", "The LO–TO splitting is from Born charges and ε∞ found by perturbation theory with r²SCAN.", "The optical frequencies at Γ are without the shift of the longitudinal modes.", "The sums over the modes are given whether or not the crystal survives to each temperature, and leave out anharmonicity and thermal expansion.", "An instability between the calculated wavevectors could be missed, as could a weak one to a uniform strain.", "The Debye temperature is that of a Debye spectrum with the same mean frequency, and can lie far from the usual one, which rests on the sound waves.", "The dispersion's lines are in the reciprocal axes of the conventional cell, and run from Γ up to the wave that doubles the primitive cell. A point with * is interpolated, which is least sure for the lowest branches, and can make a real mode imaginary. At ζ = 0 the longitudinal modes have their shift for that direction. Only the lowest and the highest modes are listed, and … stands for the rest.", "Wavevectors q are in the reciprocal axes of the conventional cell.", "The remaining notes are on the crystal's structure and ground state.", "The gap in r²SCAN is typically 20 to 30% too narrow, by our tests."], "structure": {"cell": {"a": 7.335, "b": 8.585, "c": 8.104, "beta": 92.06}, "sites": [["K", "2a", 0.2298, 0.0104, 0.2798], ["La", "2a", 0.2661, 0.693, 0.758], ["P", "2a", 0.0674, 0.0705, 0.899], ["P", "2a", 0.1236, 0.4397, 0.3954], ["P", "2a", 0.3969, 0.2686, 0.8922], ["P", "2a", 0.4979, 0.0457, 0.6195], ["O", "2a", 0.0413, 0.2869, 0.3491], ["O", "2a", 0.0468, 0.5727, 0.2724], ["O", "2a", 0.0582, 0.6045, 0.9649], ["O", "2a", 0.1091, 0.4982, 0.5672], ["O", "2a", 0.1855, 0.9311, 0.9248], ["O", "2a", 0.1873, 0.2224, 0.8641], ["O", "2a", 0.3326, 0.4323, 0.3467], ["O", "2a", 0.3299, 0.9481, 0.6113], ["O", "2a", 0.4186, 0.4266, 0.8206], ["O", "2a", 0.4556, 0.2387, 0.0676], ["O", "2a", 0.4708, 0.6475, 0.5258], ["O", "2a", 0.491, 0.6456, 0.2144]], "relaxed_in": "r²SCAN", "starting_structure": "a calculated one from the Materials Project"}, "values": {"has_imaginary_modes": false, "highest_frequency_cm-1": 1324, "optical_frequencies_at_gamma_cm-1": [63, 66, 70, 70, 80, 84, 88, 94, 97, 108, 110, 115, 118, 123, 134, 134, 140, 141, 147, 150, 151, 157, 158, 164, 169, 169, 181, 187, 188, 196, 203, 210, 213, 223, 239, 263, 264, 265, 273, 304, 311, 315, 322, 323, 327, 335, 340, 365, 369, 385, 392, 397, 397, 427, 429, 448, 450, 467, 468, 481, 489, 493, 501, 524, 526, 529, 533, 534, 551, 560, 564, 586, 589, 663, 672, 711, 715, 738, 749, 776, 783, 894, 895, 1001, 1003, 1022, 1037, 1068, 1069, 1073, 1075, 1112, 1117, 1123, 1125, 1168, 1175, 1208, 1218, 1226, 1228, 1243, 1244, 1247, 1321], "highest_longitudinal_frequency_at_gamma_cm-1": 1324, "frequencies_at_zone_boundary_cm-1": {"q = (0, 0, 1/2)": [45, 51, 58, 67, 68, 73, 80, 82, 83, 87, 96, 100, 102, 104, 115, 121, 121, 127, 133, 135, 139, 140, 146, 148, 154, 164, 165, 172, 174, 187, 189, 196, 201, 210, 214, 215, 230, 234, 259, 262, 272, 272, 307, 315, 318, 322, 323, 324, 334, 339, 366, 370, 387, 389, 400, 402, 425, 431, 447, 449, 466, 468, 487, 490, 491, 497, 524, 527, 531, 532, 547, 554, 561, 571, 588, 589, 666, 669, 711, 713, 740, 747, 777, 783, 894, 895, 1005, 1006, 1048, 1052, 1069, 1069, 1073, 1080, 1114, 1116, 1132, 1132, 1170, 1171, 1210, 1214, 1228, 1232, 1243, 1249, 1304, 1317], "q = (0, 1/2, 0)": [46, 46, 55, 55, 68, 68, 76, 76, 86, 86, 96, 96, 100, 100, 111, 111, 127, 127, 139, 139, 145, 145, 150, 150, 157, 157, 176, 176, 181, 181, 191, 191, 197, 197, 215, 215, 240, 240, 261, 261, 271, 271, 306, 306, 320, 320, 324, 324, 337, 337, 368, 368, 387, 387, 397, 397, 429, 429, 449, 449, 468, 468, 488, 488, 502, 502, 524, 524, 532, 532, 545, 545, 561, 561, 588, 588, 668, 668, 713, 713, 747, 747, 782, 782, 895, 895, 1016, 1016, 1030, 1030, 1070, 1070, 1077, 1077, 1115, 1115, 1124, 1124, 1171, 1171, 1218, 1218, 1230, 1230, 1240, 1240, 1315, 1315], "q = (1/2, 1/2, 0)": [47, 47, 68, 68, 75, 75, 83, 83, 86, 86, 98, 98, 104, 104, 114, 114, 128, 128, 131, 131, 144, 144, 152, 152, 153, 153, 166, 166, 174, 174, 190, 190, 196, 196, 222, 222, 229, 229, 255, 255, 286, 286, 303, 303, 314, 314, 322, 322, 352, 352, 368, 368, 374, 374, 391, 391, 446, 446, 450, 450, 479, 479, 480, 480, 498, 498, 518, 518, 536, 536, 549, 549, 569, 569, 585, 585, 672, 672, 713, 713, 754, 754, 772, 772, 939, 939, 956, 956, 1060, 1060, 1074, 1074, 1085, 1085, 1090, 1090, 1148, 1148, 1160, 1160, 1220, 1220, 1231, 1231, 1248, 1248, 1296, 1296], "q = (1/2, 0, 0)": [52, 53, 61, 65, 68, 68, 78, 81, 86, 87, 96, 98, 102, 107, 119, 120, 124, 125, 133, 140, 145, 146, 150, 150, 155, 158, 164, 165, 168, 174, 184, 190, 196, 197, 216, 219, 232, 238, 248, 252, 281, 292, 298, 309, 313, 316, 322, 323, 349, 353, 365, 368, 374, 375, 390, 393, 444, 448, 448, 454, 478, 478, 481, 484, 492, 507, 519, 521, 538, 541, 547, 552, 569, 572, 583, 587, 668, 674, 710, 715, 753, 754, 769, 773, 929, 945, 966, 967, 1060, 1067, 1069, 1072, 1083, 1087, 1093, 1094, 1146, 1149, 1157, 1163, 1213, 1218, 1226, 1239, 1244, 1245, 1288, 1305], "q = (0, 1/2, 1/2)": [54, 54, 68, 68, 74, 74, 80, 80, 85, 85, 95, 95, 104, 104, 116, 116, 123, 123, 132, 132, 144, 144, 152, 152, 159, 159, 170, 170, 178, 178, 192, 192, 202, 202, 215, 215, 232, 232, 261, 261, 276, 276, 309, 309, 321, 321, 322, 322, 337, 337, 368, 368, 387, 387, 399, 399, 430, 430, 447, 447, 467, 467, 488, 488, 494, 494, 526, 526, 534, 534, 546, 546, 564, 564, 588, 588, 668, 668, 712, 712, 745, 745, 781, 781, 895, 895, 1004, 1004, 1043, 1043, 1069, 1069, 1078, 1078, 1115, 1115, 1130, 1130, 1170, 1170, 1221, 1221, 1229, 1229, 1244, 1244, 1309, 1309], "q = (1/2, 0, 1/2)": [54, 58, 65, 66, 72, 74, 78, 83, 85, 88, 94, 95, 102, 104, 122, 124, 126, 130, 131, 134, 136, 145, 154, 157, 157, 160, 164, 167, 171, 180, 181, 188, 188, 192, 217, 217, 229, 233, 250, 253, 285, 287, 302, 307, 311, 317, 323, 327, 351, 353, 364, 369, 373, 379, 389, 393, 441, 447, 447, 451, 479, 480, 481, 483, 493, 495, 511, 520, 535, 538, 554, 556, 566, 575, 584, 585, 671, 672, 713, 713, 749, 756, 770, 772, 937, 938, 951, 953, 1066, 1069, 1074, 1078, 1086, 1087, 1092, 1103, 1147, 1148, 1157, 1160, 1211, 1222, 1226, 1228, 1244, 1255, 1293, 1299], "q = (1/2, 1/2, 1/2)": [58, 58, 64, 64, 70, 70, 79, 79, 91, 91, 100, 100, 107, 107, 119, 119, 126, 126, 134, 134, 138, 138, 151, 151, 160, 160, 168, 168, 178, 178, 185, 185, 190, 190, 217, 217, 234, 234, 253, 253, 286, 286, 303, 303, 313, 313, 325, 325, 353, 353, 366, 366, 374, 374, 393, 393, 444, 444, 449, 449, 478, 478, 483, 483, 493, 493, 515, 515, 536, 536, 552, 552, 568, 568, 585, 585, 672, 672, 713, 713, 753, 753, 772, 772, 937, 937, 951, 951, 1066, 1066, 1074, 1074, 1085, 1085, 1095, 1095, 1148, 1148, 1159, 1159, 1220, 1220, 1232, 1232, 1248, 1248, 1295, 1295]}, "dispersion_cm-1": {"(ζ, 0, 0)": {"ζ = 0": [0, 0, 0, 63, 67, 70, 70, 80, 84, 88, 94, 97, 108, 110, 115, 119, 124, "…", 1239, 1243, 1244, 1276, 1322], "ζ = 1/4*": [35, 40, 50, 60, 66, 68, 75, 78, 82, 87, 93, 102, 104, 112, 116, "…", 1239, 1243, 1244, 1280, 1315], "ζ = 1/2": [52, 53, 61, 65, 68, 68, 78, 81, 86, 87, 96, 98, 102, 107, 119, 120, "…", 1239, 1244, 1245, 1288, 1305]}, "(0, ζ, 0)": {"ζ = 0": [0, 0, 0, 64, 66, 70, 72, 82, 84, 89, 94, 98, 108, 111, 116, 118, 123, "…", 1231, 1243, 1247, 1309, 1321], "ζ = 1/4*": [26, 32, 46, 60, 66, 70, 71, 80, 81, 86, 95, 96, 103, 107, 116, "…", 1234, 1239, 1246, 1310, 1319], "ζ = 1/2": [46, 46, 55, 55, 68, 68, 76, 76, 86, 86, 96, 96, 100, 100, 111, 111, 127, 127, 139, 139, 145, 145, 150, 150, 157, 157, 176, 176, 181, 181, "…", 1171, 1171, 1218, 1218, 1230, 1230, 1240, 1240, 1315, 1315]}, "(0, 0, ζ)": {"ζ = 0": [0, 0, 0, 63, 66, 70, 70, 80, 84, 88, 94, 97, 108, 110, 115, 118, 124, "…", 1234, 1244, 1244, 1300, 1323], "ζ = 1/4*": [27, 37, 52, 64, 67, 70, 73, 78, 83, 87, 89, 97, 105, 112, 117, "…", 1233, 1243, 1247, 1302, 1320], "ζ = 1/2": [45, 51, 58, 67, 68, 73, 80, 82, 83, 87, 96, 100, 102, 104, 115, "…", 1232, 1243, 1249, 1304, 1317]}}, "density_of_states": {"bin_width_cm-1": 100, "percent_of_modes": [11, 20, 8, 13, 9, 10, 2, 6, 0, 3, 7, 5, 6, 1]}, "mean_frequency_cm-1": 501, "mean_frequency_by_element_cm-1": {"K": 113, "La": 137, "P": 640, "O": 517}, "debye_temperature_of_the_mean_frequency_K": 961, "widest_gap_cm-1": 106, "branch_groups": [{"branches": 42, "range_cm-1": [0, 292], "kinetic_energy_percent": {"O": 58, "K": 14, "P": 14, "La": 14}}, {"branches": 8, "range_cm-1": [298, 354], "kinetic_energy_percent": {"O": 91}}, {"branches": 6, "range_cm-1": [362, 402], "kinetic_energy_percent": {"O": 83, "P": 16}}, {"branches": 4, "range_cm-1": [425, 454], "kinetic_energy_percent": {"O": 81, "P": 19}}, {"branches": 14, "range_cm-1": [466, 575], "kinetic_energy_percent": {"O": 72, "P": 27}}, {"branches": 2, "range_cm-1": [583, 590], "kinetic_energy_percent": {"O": 77, "P": 23}}, {"branches": 2, "range_cm-1": [663, 674], "kinetic_energy_percent": {"P": 51, "O": 49}}, {"branches": 2, "range_cm-1": [710, 715], "kinetic_energy_percent": {"O": 53, "P": 47}}, {"branches": 2, "range_cm-1": [738, 756], "kinetic_energy_percent": {"P": 57, "O": 43}}, {"branches": 2, "range_cm-1": [768, 788], "kinetic_energy_percent": {"P": 69, "O": 31}}, {"branches": 14, "range_cm-1": [894, 1149], "kinetic_energy_percent": {"O": 81, "P": 19}}, {"branches": 2, "range_cm-1": [1157, 1175], "kinetic_energy_percent": {"O": 71, "P": 29}}, {"branches": 6, "range_cm-1": [1208, 1255], "kinetic_energy_percent": {"O": 55, "P": 45}}, {"branches": 2, "range_cm-1": [1275, 1324], "kinetic_energy_percent": {"O": 55, "P": 45}}], "zero_point_energy_meV_per_atom": 93.1, "vibrational_free_energy_meV_per_atom": {"50 K": 93, "100 K": 91, "200 K": 82, "298 K": 66, "600 K": -13, "1000 K": -168}, "vibrational_entropy_J_per_K_mol_atoms": {"50 K": 1.7, "100 K": 5.4, "200 K": 12.4, "298 K": 18.1, "600 K": 31.3, "1000 K": 42.8}, "isochoric_heat_capacity_J_per_K_mol_atoms": {"50 K": 3.4, "100 K": 7.5, "200 K": 12.8, "298 K": 16.1, "600 K": 21.3, "1000 K": 23.4}, "isochoric_specific_heat_at_298_K_J_per_g_K": 0.588, "mean_on_site_force_constant_N_per_m": {"K": 34, "La": 199, "P": 1032, "O": 382}, "rms_displacement_along_one_axis_at_298_K_Å": {"K": 0.152, "La": 0.079, "P": 0.085, "O": 0.119}, "rms_displacement_along_one_axis_at_0_K_Å": {"K": 0.067, "La": 0.034, "P": 0.043, "O": 0.063}, "rms_displacement_by_axis_at_298_K_Å": {"K": {"a": 0.124, "b": 0.197, "c": 0.125}, "La": {"a": 0.078, "b": 0.08, "c": 0.078}, "P": {"a": 0.085, "b": 0.084, "c": 0.087}, "O": {"a": 0.116, "b": 0.116, "c": 0.124}}}, "measured": ["The measured heat capacity is 16.05 J/(K·mol of atoms), at 25 °C, by differential scanning calorimetry (Shan et al., Scientific Reports, 2016).", "A measured heat capacity is at constant pressure, and so tends to lie above one at constant volume. It also includes any share of the spins and of the conduction electrons.", "Measured: heat capacity 288.9 J/(mol K), or 16.05 J/(K·mol of atoms) (monoclinic long-chain polyphosphate (type III), 298 K, DSC).", "Measured: heat capacity 288.9 J/(mol K) (monoclinic long-chain polyphosphate (type III), 298 K, DSC)."], "ground_state": {"method": "r²SCAN", "program": "dft", "energy_above_hull_meV_per_atom": 0, "magnetic_order": "none"}, "notes_on_the_results": {"notes": ["The zone's boundary is listed only where a wave doubles the cell. The softest mode there has 48% of its kinetic energy on O, 20% on La, 18% on P and 13% on K. O moves furthest."]}, "run_times": {"this_property": ["r²SCAN single point, 487 runs: from 9 s (36 atoms, 32 k-points) to 1.7 min (72 atoms, 16 k-points) on 16 vCPUs, summing to 5.2 h.", "r²SCAN DFPT permittivity and Born charges with their ground state (36 atoms, 3×3×3 k-mesh, further k-points of its own for the field's response): 50 s on 16 vCPUs (Intel Xeon).", "phonopy, phonon spectrum and thermal properties from given force constants (36 atoms): 9 s on 4 vCPUs (AMD EPYC).", "phonopy, phonon density of states from given force constants (36 atoms): 4 s on 4 vCPUs (AMD EPYC).", "phonopy, phonon dispersion from given force constants (36 atoms): 2 s on 4 vCPUs (AMD EPYC).", "Together these used 83 vCPU-hours."]}}